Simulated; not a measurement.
{"subject": "Segregation of F as an interstitial to the coincidence interface of Al3Sc(111) with Ti-terminated TiN(111)", "series": ["Guests as interstitials at the coincidence interface of Al3Sc(111) with Ti-terminated TiN(111), in which the guest changes", "F as an interstitial at the interfaces of Al3Sc (L12), in which the other material or the faces that meet changes"], "method": "Plane-wave PAW r²SCAN, at a cutoff of 570 eV, with no spin–orbit coupling, zero-point energy or entropy. The periodic cell has 156 sites and one guest for every 0.87 nm² of the interface, 10.0 Å from its images. Its size is fixed, and its second interface, whose atoms are held, is 14.3 Å away across the Al3Sc. The learned potential PET-MAD proposed forms at the interface from 58 starts. r²SCAN relaxed 6 of those forms, mostly the likeliest to be lowest. The perfect crystal, in a cell of 108 sites, was searched likewise. Throughout, the perfect crystal included, the guest is an added atom. It may prefer another sort of site, which isn't compared here. A guest beside a vacancy wasn't tried, and a large one may lie lower there. Nor was it tried on the sites of the TiN or inside that, where it may lie lower. Relaxations ran to 0.015 eV/Å, looser than the program's default, on 4 k-points with a Gaussian smearing of 0.25 eV. Each energy is a single point on 28 k-points, at a smearing of 0.15 eV, with a search for lower electronic states, extrapolated to no smearing. In those the program solves a few k-points and interpolates to the rest, which isn't its default, and the search's trials take a coarser mesh. The other cells' meshes are about as dense. The other methods are such single points on r²SCAN's lowest structures, scaled to their own volume of Al3Sc: PBEsol (510 eV, lengths × 0.9961) and RPBE (510 eV, lengths × 1.0128). Neighbours are an element's atoms up to 1.25 times as far as its nearest. A Bader charge is left out where the program warned that the basins are ill-defined. A segregation energy is a form's energy less that of the guest's lowest form in the perfect crystal, so a negative one means that the interface binds it. Whether the guest would dissolve or precipitate isn't tested.", "known_errors": "In our tests on 6 cases at interfaces, twice the area moved the lowest segregation energy by 0.04 eV on average (8% of the mean size, and at most 0.11 eV), and the change in the work of separation by 0.07 eV on average (8% of the mean size, and at most 0.18 eV). Harder searches on other potentials found a form over 0.05 eV lower, in the bulk or at the interface, in none of 20 random cases, and on the faces in 4 of 20. None of those tests had a compound wire or SiO2. An added guest in a conducting compound has many forms. ", "lab_check": "Too few measurements could be compared to pass or fail our segregation energies at interfaces. Against the only one, a loosely measured enthalpy at Al's interface with Al₂O₃, r²SCAN bound the guest too weakly, by 57% of the measured size.", "clean_interface": {"method": "r²SCAN", "surface_cells_of_wire_and_partner": [1, 4], "angle_between_their_shortest_lattice_vectors_deg": 0.0, "wire_strain_percent": 0, "partner_principal_strains_percent": [-3.4, -3.4], "wire_thickness_A": 14.3, "partner_thickness_A": 9.7, "wire_atoms_in_a_full_layer": 12, "wire_atoms_added_at_the_interface": 0, "wires_outer_layers": [{"atoms": 12, "spacing_from_the_partners_first_layer_A": 2.33}], "pairs_across_the_interface": {"Al-N": {"shortest_A": 3.82}, "Al-Ti": {"shortest_A": 2.82, "within_3.37_A": {"pairs_per_nm2": 31.1, "mean_A": 2.82}}, "Sc-N": {"shortest_A": 4.02}, "Sc-Ti": {"shortest_A": 3.0, "within_3.96_A": {"pairs_per_nm2": 10.4, "mean_A": 3.0}}}, "work_of_separation_J_m2": 3.97, "work_of_parting_one_layer_within_the_wire_J_m2": 2.72, "found_by": "learned potentials' searches over translations and the number of the wire's formula units, with the lowest forms relaxed in r²SCAN. The orientation and termination were chosen, and the interface was kept sharp."}, "in_the_perfect_crystal": [{"form": "interstitial", "r²SCAN": {"nearest_site_of_the_clean_cell_A": 1.69, "guest_to_neighbours_A": {"Al": [1.94, 1.94, 1.94], "Sc": [2.19]}, "guest_Voronoi_volume_A3": 11.8, "largest_move_of_the_host_A": 0.26, "guest_Bader_charge_e": -1.12, "guest_Hirshfeld_moment_muB": 0.0}, "PBEsol": {"guest_Hirshfeld_moment_muB": 0.0}, "RPBE": {"guest_Hirshfeld_moment_muB": 0.0}}, {"form": "interstitial", "r²SCAN": {"nearest_site_of_the_clean_cell_A": 1.48, "guest_to_neighbours_A": {"Al": [1.82, 1.82], "Sc": [2.37, 2.37]}, "guest_Voronoi_volume_A3": 11.6, "largest_move_of_the_host_A": 0.35, "guest_Bader_charge_e": -1.1, "guest_Hirshfeld_moment_muB": 0.0, "above_the_lowest_eV": 0.1}}], "at_the_interface": [{"form": "interstitial, 0.4 Å from the plane, towards the TiN", "such_places_per_nm2": 3.46, "r²SCAN": {"nearest_site_of_the_clean_cell_A": 1.68, "guest_to_neighbours_A": {"Sc": [1.97], "Ti": [1.97, 1.97, 1.97], "N": [2.58, 2.58, 2.58]}, "guest_Voronoi_volume_A3": 10.9, "largest_move_of_the_host_A": 0.29, "guest_Bader_charge_e": -0.86, "guest_Hirshfeld_moment_muB": 0.0, "segregation_energy_eV": -0.73}, "PBEsol": {"guest_Hirshfeld_moment_muB": 0.0}, "RPBE": {"guest_Hirshfeld_moment_muB": 0.0}}, {"form": "interstitial, 1.0 Å from the plane", "such_places_per_nm2": 10.37, "r²SCAN": {"nearest_site_of_the_clean_cell_A": 1.53, "guest_to_neighbours_A": {"Al": [1.87, 1.87], "Sc": [2.08], "Ti": [2.2]}, "guest_Voronoi_volume_A3": 11.5, "largest_move_of_the_host_A": 0.35, "guest_Hirshfeld_moment_muB": 0.0, "segregation_energy_eV": -0.33}}, {"form": "interstitial, 3.2 Å from the plane", "such_places_per_nm2": 10.37, "r²SCAN": {"nearest_site_of_the_clean_cell_A": 1.54, "guest_to_neighbours_A": {"Al": [1.86, 1.86], "Sc": [2.24, 2.27]}, "guest_Voronoi_volume_A3": 11.5, "largest_move_of_the_host_A": 0.34, "guest_Bader_charge_e": -1.08, "guest_Hirshfeld_moment_muB": 0.0, "segregation_energy_eV": -0.11}}, {"form": "interstitial, 2.5 Å from the plane", "such_places_per_nm2": 20.74, "r²SCAN": {"nearest_site_of_the_clean_cell_A": 1.55, "guest_to_neighbours_A": {"Al": [1.85, 1.87], "Sc": [2.24, 2.31]}, "guest_Voronoi_volume_A3": 11.5, "largest_move_of_the_host_A": 0.35, "guest_Bader_charge_e": -1.08, "guest_Hirshfeld_moment_muB": 0.0, "segregation_energy_eV": -0.09}}, {"form": "interstitial, on the plane", "such_places_per_nm2": 10.37, "r²SCAN": {"nearest_site_of_the_clean_cell_A": 2.01, "guest_to_neighbours_A": {"Ti": [2.09, 2.09, 2.15], "Sc": [2.1], "Al": [2.26, 2.27], "N": [2.48]}, "guest_Voronoi_volume_A3": 10.0, "largest_move_of_the_host_A": 0.26, "guest_Hirshfeld_moment_muB": 0.0, "segregation_energy_eV": 0.12}}], "lowest_form": {"segregation_energy_eV": {"r²SCAN": -0.73, "PBEsol": -0.56, "RPBE": -0.44}, "agreement": "The methods agree on the sign. In r²SCAN, PBEsol and RPBE the interface binds the guest. They span 0.29 eV, or 40% of the largest."}, "cohesion": {"method": "The cell is parted between its two materials by 13 Å of vacuum, with a dipole correction, and relaxed. The change in the work of separation is the guest's energy on the faces less that in its lowest form at the interface (Rice and Wang's measure), so a positive one strengthens it and a negative one embrittles it. This is ideal brittle parting, with no plasticity, and it matters only as far as the guest gathers there. r²SCAN relaxed 4 of the potential's forms on the faces. The two materials stay joined at the cell's second interface.", "lab_check": "This sort missed its lab check, of the sign of a guest's effect on adhesion. With the guest in the lowest form that counted on either face, r²SCAN (in some cases r²SCAN+rVV10) had the right sign in 12 of 13 cases where it lowers a measured adhesion, and in 6 of 11 where it raises one (3 of 11 before we found values on oxides' faces unsound, and stopped counting them). With the guest kept on the wire's face those were 9 of 13 and 9 of 11. Most of the measurements are loose, and a bare face can be far more reactive than a real one.", "doubts": ["Some of these results are doubtful; see the notes after them."], "with_the_guest_on_the_face_of_the_wire": {"form": "added, 1.3 Å beyond the outermost plane of the face of Al3Sc", "r²SCAN": {"guest_to_neighbours_A": {"Al": [1.81], "Sc": [2.12]}, "largest_move_of_the_host_A": 0.26, "guest_Bader_charge_e": -0.92, "guest_Hirshfeld_moment_muB": 0.0, "change_in_work_function_eV": 0.0, "segregation_energy_eV": -2.56}, "PBEsol": {"guest_Hirshfeld_moment_muB": 0.0}, "RPBE": {"guest_Hirshfeld_moment_muB": 0.0}, "change_in_work_of_separation_eV_per_guest": {"r²SCAN": -1.83, "PBEsol": -1.92, "RPBE": -2.05}, "at_this_coverage": {"r²SCAN": {"J_m2": -0.34, "percent_of_the_clean_work": -8.5}}, "agreement": "The methods agree on the sign. In r²SCAN, PBEsol and RPBE it lowers the work of this parting, which isn't the easiest. They span 0.22 eV, or 11% of the largest."}, "with_the_guest_on_the_face_of_the_other_material": {"form": "added, 1.4 Å beyond the outermost plane of the face of TiN", "r²SCAN": {"guest_to_neighbours_A": {"Ti": [2.11, 2.11, 2.11], "N": [2.57]}, "largest_move_of_the_host_A": 0.04, "guest_Bader_charge_e": -0.8, "guest_Hirshfeld_moment_muB": 0.06, "change_in_work_function_eV": -0.05, "segregation_energy_eV": -3.38}, "PBEsol": {"guest_Hirshfeld_moment_muB": 0.04}, "RPBE": {"guest_Hirshfeld_moment_muB": 0.05}, "change_in_work_of_separation_eV_per_guest": {"r²SCAN": -2.65, "PBEsol": -2.79, "RPBE": -2.79}, "at_this_coverage": {"r²SCAN": {"J_m2": -0.49, "percent_of_the_clean_work": -12.3}}, "agreement": "The methods agree on the sign. In r²SCAN, PBEsol and RPBE it lowers the work of separation of the interface. They span 0.14 eV, or 5% of the largest."}, "notes_on_the_results": {"doubts": ["In r²SCAN, PBEsol and RPBE, on the faces, the cell without the guest is magnetic, and the guest can change its moments.", "The clean Al3Sc parts more easily within itself, so this isn't where the joint would break, and its own atoms may also gain by staying on the other face."]}}, "structure": {"about": "The lowest form at the interface, relaxed in r²SCAN, in Å, from the guest outwards. The interface is normal to z.", "cell": [[8.669, 5.005, 0.0], [-8.669, 5.005, 0.0], [0.0, 0.0, 23.978]], "atoms": "F 0.00 0.00 0.00; Sc 0.00 0.00 -1.97; Ti 1.55 -0.89 0.82; Ti -1.55 -0.89 0.82; Ti 0.00 1.79 0.82; N 0.00 -1.67 1.97; N 1.45 0.84 1.97; N -1.45 0.84 1.97; Ti 0.00 0.00 3.20; Al 1.49 -2.49 -1.51; Al 2.90 -0.04 -1.51; Al -1.49 -2.49 -1.51; Al 1.41 2.54 -1.51; Al -2.90 -0.04 -1.51; Al -1.41 2.54 -1.51; Ti 0.00 -3.35 0.76; Ti 2.90 1.68 0.76; Ti -2.90 1.68 0.76; N -2.92 -1.69 2.02; N 0.00 3.37 2.02; N 2.92 -1.69 2.02; Ti -2.89 0.00 3.22; Ti -1.44 2.51 3.22; Ti 1.45 2.51 3.22; Ti 2.89 0.00 3.22; Ti 1.45 -2.51 3.22; Ti -1.45 -2.51 3.22; Al 1.50 -0.86 -4.07; Al -1.50 -0.86 -4.07; Al 0.00 1.73 -4.07; Ti -4.34 -0.84 0.81; Ti 4.34 -0.84 0.81; N 0.00 1.67 4.48; N -1.44 -0.83 4.48; N 1.44 -0.83 4.48; N 4.33 0.83 1.98; N -1.44 -4.16 1.98; N -2.88 3.33 1.98; N -4.33 0.83 1.98; N 1.44 -4.16 1.98; N 2.88 3.33 1.98; Al 4.29 -2.47 -1.50; Al -4.29 -2.47 -1.50; Al 0.00 4.95 -1.50; Sc 0.00 -3.33 -3.97; Sc 2.88 1.67 -3.97; Sc -2.88 1.67 -3.97; N -2.89 1.67 4.49; N 2.89 1.67 4.49; N 0.00 -3.33 4.49; Al 2.89 -3.32 -3.99; Al -2.90 -3.32 -3.99; Al 4.33 -0.85 -3.99; Al 1.43 4.17 -3.99; Ti 0.00 5.00 3.21; Ti -4.33 -2.50 3.21; Al -4.33 -0.84 -3.99; Al -1.43 4.17 -3.99; Ti 4.33 -2.50 3.21; Ti -1.44 0.83 5.76; Ti 1.44 0.83 5.76; Ti 0.00 -1.66 5.76; Sc 5.78 0.00 -1.70; Sc -5.78 0.00 -1.70; Ti -5.77 1.67 0.81; Ti 5.77 1.67 0.81; N -4.34 -0.84 4.49; N 4.34 -0.84 4.49; Al 0.00 -1.68 -6.38; Al 1.45 0.84 -6.38; Al -1.45 0.84 -6.38; Ti -5.78 0.00 3.21; Ti 5.78 0.00 3.21; Ti 2.89 -1.67 5.76; Ti -2.89 -1.67 5.77; Ti 0.00 3.34 5.76; N 0.00 0.00 6.99; Sc 2.90 -1.67 -6.36; Sc -2.90 -1.67 -6.36; Sc 0.00 3.35 -6.36; Ti 4.34 0.83 5.76; Ti -4.34 0.83 5.76; Ti 7.23 -0.83 0.81; Ti -7.23 -0.83 0.81; N -5.78 1.67 4.49; N 5.78 1.67 4.49; N -1.45 2.50 6.99; N 1.45 2.50 6.99; N -2.89 0.01 6.99; N -1.44 -2.51 6.99; N 2.89 0.01 6.99; N 1.44 -2.51 6.99; Al 1.44 -4.16 -6.36; Al 2.88 3.33 -6.36; Al 4.33 0.83 -6.36; Al -1.44 -4.16 -6.36; Al -2.89 3.33 -6.36; Al -4.33 0.83 -6.36; Ti 0.00 1.66 8.16; Ti -1.44 -0.83 8.16; Ti 1.44 -0.83 8.16; Ti 5.78 -1.67 5.76; Ti -5.78 -1.67 5.76; N -7.22 -0.83 4.49; N 7.22 -0.83 4.49; N -4.33 2.50 6.99; N 4.33 2.50 6.99; N 0.00 -5.00 6.99; Sc 0.00 0.00 -8.74; Ti -2.89 1.67 8.22; Ti 2.89 1.67 8.22; Ti 0.00 -3.34 8.22; N -5.78 0.00 6.99; N 5.78 0.00 6.99; Al -1.45 2.50 -8.71; Al 1.44 -2.51 -8.71; Al -1.44 -2.51 -8.71; Al 1.45 2.50 -8.71; Al -2.89 0.01 -8.72; Al 2.89 0.01 -8.72; Ti -4.34 -0.83 8.16; Ti 4.34 -0.83 8.16; Ti -7.22 0.83 5.76; Ti 7.22 0.83 5.76; Al 4.33 2.50 -8.71; Al -4.33 2.50 -8.71; Al 0.00 -5.00 -8.71; Ti -5.78 1.66 8.16; Ti 5.78 1.66 8.16; Sc -5.78 0.00 -8.73; Sc 5.78 0.00 -8.73; Al -1.40 0.81 10.45; Al 1.40 0.81 10.45; Al 0.00 -1.62 10.45; Ti -7.22 -0.83 8.16; Ti 7.22 -0.83 8.16; Sc 0.00 3.34 10.64; Sc -2.89 -1.67 10.64; Sc 2.89 -1.67 10.64; Al 1.43 -0.82 -11.07; Al -1.43 -0.82 -11.07; Al 0.00 1.64 -11.08; Al -4.38 0.81 10.45; Al 4.38 0.81 10.45; Sc -2.89 1.67 -11.09; Sc 2.89 1.67 -11.09; Sc 0.00 -3.34 -11.09; Al -4.35 -0.82 -11.07; Al 4.36 -0.82 -11.07; Al -5.78 -1.62 10.45; Al 5.78 -1.62 10.45; Al -5.78 1.64 -11.07; Al 5.78 1.64 -11.07; Al -7.18 0.81 10.45; Al 7.18 0.81 10.45; Al -7.20 -0.82 -11.07; Al 7.21 -0.82 -11.07"}, "run_times": ["relaxations with the learned potential PET-MAD, which propose the guest's sites, 4 runs (108 to 156 atoms): 115 to 203 s each on 16 vCPUs (AMD EPYC, Intel Xeon).", "r²SCAN relaxation, 12 runs (108 to 157 atoms): 80 to 625 s each on 8 vCPUs (AMD EPYC, AMD EPYC 9755, Intel Xeon).", "r²SCAN single point, with a search for lower electronic states, in the DFT code, 3 runs (108 to 109 atoms): 279 to 431 s each on 8 vCPUs (AMD EPYC).", "PBEsol stresses of the perfect crystal, for its lattice, in the DFT code (4 atoms): 5 s on 16 vCPUs (AMD EPYC).", "PBEsol single point, with a search for lower electronic states, in the DFT code, 2 runs (108 to 109 atoms): 109 to 113 s each on 8 vCPUs (AMD EPYC).", "RPBE stresses of the perfect crystal, for its lattice, in the DFT code (4 atoms): 5 s on 16 vCPUs (AMD EPYC).", "RPBE single point, with a search for lower electronic states, in the DFT code, 2 runs (108 to 109 atoms): 134 to 137 s each on 8 vCPUs (AMD EPYC).", "r²SCAN single point, with a search for lower electronic states, in the DFT code, 6 runs (156 to 157 atoms): 603 to 1,074 s each on 16 vCPUs (AMD EPYC, AMD EPYC 9755, Intel Xeon).", "PBEsol single point, with a search for lower electronic states, in the DFT code, 2 runs (156 to 157 atoms): 288 to 481 s each on 16 vCPUs (Intel Xeon).", "RPBE single point, with a search for lower electronic states, in the DFT code, 2 runs (156 to 157 atoms): 280 to 659 s each on 16 vCPUs (AMD EPYC).", "r²SCAN relaxation, 6 runs (156 to 157 atoms): 390 to 1,682 s each on 16 vCPUs (AMD EPYC, Intel Xeon).", "r²SCAN single point, with a search for lower electronic states, in the DFT code (156 atoms): 2,277 s on 32 vCPUs (Intel Xeon).", "r²SCAN single point, with a search for lower electronic states, in the DFT code, 3 runs (157 atoms): 105 to 185 s each on one H100.", "PBEsol single point, with a search for lower electronic states, in the DFT code, 4 runs (156 to 157 atoms): 50 to 65 s each on one H100.", "RPBE single point, with a search for lower electronic states, in the DFT code, 4 runs (156 to 157 atoms): 55 to 83 s each on one H100."]}